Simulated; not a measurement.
{"formula": "InN", "space_group": "Fm-3m", "property": "elastic stiffness", "method": {"name": "r²SCAN, from the stresses under strains of about 1% with the atoms relaxed, at 0 K", "program": "dft", "known_error": "In our tests of r²SCAN on semiconductors and insulators without moments, the bulk modulus was typically 6% from the measured one (167 crystals), and the shear modulus 4%, mostly too high (57)."}, "notes": ["The constants are the independent ones, in Voigt's notation.", "The first three moduli are a polycrystal's, as Hill's means of Reuss's and Voigt's bounds, and they give the sound speeds and the Debye temperature. The hydrostatic bulk modulus is a single crystal's, in the limit of zero pressure. The minimum conductivity is Cahill's estimate of what vibrations alone would carry in the same solid fully disordered, at high temperature, and isn't the crystal's.", "An elastically stable crystal can still have unstable vibrations.", "The remaining notes are on the crystal's structure and ground state.", "A real form can lie above another if it is made at high pressure or temperature. DFT can also misrank two forms, as r²SCAN puts rutile above anatase, and hcp Co above bcc."], "caution": "The crystal's structure or ground state is in some doubt; see the notes after the results.", "structure": {"cell": {"a": 4.655}, "sites": [["In", "4a", 0, 0, 0], ["N", "4b", 0.5, 0.5, 0.5]], "relaxed_in": "r²SCAN", "starting_structure": "a calculated one from the Materials Project"}, "values": {"bulk_modulus_GPa": 186, "shear_modulus_GPa": 110, "young_modulus_GPa": 275, "poisson_ratio": 0.25, "elastically_stable": true, "elastic_constants_GPa": {"C11": 293, "C12": 132, "C44": 135}, "density_g_per_cm3": 8.48, "hydrostatic_bulk_modulus_GPa": 186, "bulk_modulus_bounds_GPa": [186, 186], "shear_modulus_bounds_GPa": [106, 113], "universal_anisotropy_index": 0.33, "bulk_over_shear_modulus": 1.69, "young_moduli_along_x_y_z_GPa": [211, 211, 211], "linear_compressibilities_along_x_y_z_per_TPa": [1.79, 1.79, 1.79], "longitudinal_sound_speed_km_per_s": 6.26, "transverse_sound_speed_km_per_s": 3.59, "mean_sound_speed_km_per_s": 3.99, "debye_temperature_K": 511, "minimum_lattice_thermal_conductivity_W_per_m_K": 1.4}, "measured": ["The measured bulk modulus is 170 GPa (quoted by Ibáñez et al., Physical Review B, 2012).", "Crystals usually soften as they warm, so a modulus that is measured at room temperature tends to lie below the true one at 0 K.", "Measured on InN (P63mc): Debye temperature 674 K (300 K).", "Measured on InN (wurtzite, P63mc): Debye temperature 660 K (calorimetric, calorimetry).", "Measured: bulk modulus 170 GPa (rocksalt).", "Measured on InN (hexagonal, P63mc): density 6.88 g/cm³ (298 K).", "Measured on InN (hexagonal, P63mc): density 6.89 g/cm³."], "ground_state": {"method": "r²SCAN", "program": "dft", "energy_above_hull_meV_per_atom": 169, "magnetic_order": "none"}, "notes_on_the_results": {"notes": ["The remaining notes are on the crystal's structure and ground state.", "The crystal lies 169 meV per atom above another structure of this formula, a measured one (COD 1010169) in space group P6_3mc.", "In r²SCAN, a gap as narrow as this crystal's is often half the real one, or less."]}, "run_times": {"this_property": ["r²SCAN relaxation in a fixed cell for the elastic constants, 2 runs (2 atoms, 25×25×25 k-mesh, 1 step): 8 s each on 16 vCPUs (AMD EPYC)."]}}